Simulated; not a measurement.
{"formula": "Cs2RbAs2", "space_group": "C2/c", "property": "band gap", "method": {"name": "HSE06, without phonons or spin–orbit coupling", "program": "dft", "known_error": "We have no test on such magnets, and in our tests on 44 magnetic insulators of 3d metals HSE06 missed the measured gap by 0.7 eV on average."}, "notes": ["The least direct gap is taken within one spin.", "HSE06's band edges were sought on its k-mesh, at points where the ground state's bands lie at or near their edges, and where its own levels pointed to a narrower gap. So a place that symmetry doesn't fix is usually taken from those bands, and is only rough.", "Coordinates of k are in the reciprocal axes of the conventional cell."], "caution": "The crystal's structure or ground state is in some doubt; see the notes after the results.", "structure": {"cell": {"a": 12.215, "b": 6.609, "c": 10.238, "beta": 105.84}, "sites": [["Cs", "8f", 0.1545, 0.1879, 0.1451], ["Rb", "4e", 0, 0.6677, 0.25], ["As", "8f", 0.157, 0.3126, 0.493]], "relaxed_in": "r²SCAN+rVV10", "starting_structure": "a calculated one from the Alexandria database"}, "values": {"band_gap_eV": 0.48, "gap_type": "indirect, but nearly direct", "valence_top_at": "near k = (1, 0.28, 0)", "conduction_bottom_at": "zone-boundary point k = (1, 0, 0)", "least_direct_gap_eV": 0.49, "least_direct_gap_at": "near k = (1, 0.17, 0)", "sizes_of_the_largest_moments_within_atomic_spheres_μB": {"As": 0.15}}, "ground_state": {"method": "r²SCAN+rVV10", "program": "dft", "energy_above_hull_meV_per_atom": 52, "band_gap_eV": 0.0, "magnetic_order": "ferromagnetic", "kind_of_order_is_decided_in_this_method": false}, "notes_on_the_results": {"notes": ["At their nearest, the two edges' k-points lie 0.27 Å⁻¹ apart.", "Both edges belong to the minority spin.", "The remaining notes are on the crystal's structure and ground state.", "The crystal's relaxation moved far from the starting structure.", "The magnetic order is undecided, since the lowest states are too close to rank with confidence. DFT often gives a metal weak moments that the real one lacks, so this one's may not be real.", "The ground state's bands, in r²SCAN+rVV10, touch or overlap only slightly, and that functional can close a real gap."]}, "run_times": {"this_property": ["HSE06 single point with band energies, 2 runs (10 atoms, 48 k-points, spin-polarised): 58 s (bands at 9 k-points) and 63 s (bands at 7 k-points) on 32 vCPUs (Intel Xeon)."]}}